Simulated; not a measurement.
{"material": "amorphous Sc₀.₇Be₀.₃O₀.₈₂N₀.₃₅ on GaN", "family": "amorphous insulators on GaN and silicon carbide", "design": {"channel": "GaN", "host": "Sc", "guest": "Be", "share": 0.3, "nitrogen": 0.3}, "what": "one cell of amorphous Sc₀.₇Be₀.₃O₀.₈₂N₀.₃₅", "formula": "Be17Sc40N20O47", "method": "Quenched from the melt with the learned potential PET-MAD, which also gave the vibrations, and relaxed with its cell in r²SCAN (our DFT code). The gap with vibrations is from one snapshot, so its difference from the gap at rest is noisy. A gap is at Γ. It passes over one filled level for every 20 anions, and up to as many empty ones that are spread over fewer than ten atoms. The optical permittivity is from r²SCAN in VASP.", "check_against_measurements": {"summary": "Barriers for holes were compared with 18 photoemission values from three groups, mostly of simple oxides on GaN. A change of insulator within one group's values was 0.63 eV off, against 1.03 eV for predicting no change, but among the metal oxides alone it was hardly better than predicting no change. Barriers for electrons failed the same check (1.6 eV off, no better than no change), and oxynitrides, the interface's own dipole and the other properties are unchecked.", "properties": {"barrier for holes": {"bar": "missed, with an error in a change of 0.63 eV, where 0.5 was allowed and predicting no change gives 1.03", "least_change_taken_as_resolved": "0.65 eV"}}, "failed": {"barrier for electrons": "an error in a change of 1.63 eV, against a bar of 0.50 and 1.60 for predicting no change"}}, "known_limit": "Against 12 measured cases on GaN and SiC, ten of this method's conduction edges were within about 0.8 eV, as often high as low. MgO's was about 3 eV too low, and that of an oxide of Al and Ti 1.5 eV too high. So a change in the barrier for electrons between insulators was no better than predicting none.", "caveats": ["By our own rule, a cell is partly crystallised if its cations' strongest Bragg peak is over half a perfect crystal's. Glassy ones have 0.15 to 0.4 of it, and some lie between.", "The hybrid's gaps of these glasses can miss those of real films by about 2 eV either way. Silica's is 9.9 eV against a measured 8.9 (Afanas'ev and Stesmans, 2000), and MgO's barriers on GaN are 2.3 eV for holes and 0.1 for electrons, against a measured 1.2 and 2.8 (Supardan and colleagues, 2019)."], "quench_ps": 14.7, "partly_crystallised": false, "gap_ev": {"r2scan": 3.21, "hse06": 4.254, "dielectric_dependent_pbe0": 4.681, "dielectric_dependent_pbe0_with_vibrations": 4.394}, "cations": {"Be": {"anions_around": 3.353, "median_bond_angstrom": 1.625}, "Sc": {"anions_around": 5.825, "median_bond_angstrom": 2.139}}, "largest_force_left_ev_angstrom": 0.036, "structure_from_learned_potential": {"lattice_angstrom": [[11.221, 0.0, 0.0], [0.0, 11.221, 0.0], [0.0, 0.0, 11.221]], "sites_fractional": [["Sc", 0.8375, 0.0634, 0.3472], ["O", 0.5483, 0.2496, 0.2601], ["Sc", 0.5293, 0.7154, 0.1701], ["O", 0.4953, 0.5339, 0.8071], ["Sc", 0.1706, 0.8091, 0.4624], ["Be", 0.5667, 0.0048, 0.4734], ["O", 0.1824, 0.56, 0.2365], ["Sc", 0.8636, 0.0532, 0.9096], ["Sc", 0.8349, 0.0636, 0.6227], ["Sc", 0.3143, 0.2988, 0.4845], ["Sc", 0.4505, 0.7561, 0.8548], ["O", 0.8082, 0.3679, 0.1122], ["O", 0.2978, 0.8183, 0.9344], ["O", 0.5329, 0.9258, 0.5888], ["Sc", 0.3245, 0.6068, 0.3686], ["Sc", 0.513, 0.4924, 0.0103], ["Sc", 0.5134, 0.7424, 0.5518], ["N", 0.1889, 0.6071, 0.5139], ["Be", 0.9311, 0.094, 0.1371], ["Sc", 0.0475, 0.619, 0.6411], ["N", 0.6929, 0.0735, 0.4695], ["Sc", 0.1477, 0.1361, 0.1398], ["O", 0.3523, 0.7822, 0.4486], ["N", 0.3902, 0.1333, 0.5784], ["N", 0.2342, 0.0345, 0.7664], ["Sc", 0.7321, 0.2833, 0.7492], ["O", 0.1948, 0.6217, 0.7869], ["Sc", 0.5518, 0.1622, 0.9005], ["O", 0.795, 0.8825, 0.6489], ["N", 0.7046, 0.7045, 0.5294], ["Sc", 0.3118, 0.5841, 0.6485], ["O", 0.1788, 0.6581, 0.0271], ["O", 0.1421, 0.9248, 0.3088], ["Sc", 0.7602, 0.543, 0.2137], ["O", 0.6419, 0.7485, 0.7734], ["O", 0.5507, 0.7763, 0.3569], ["O", 0.7162, 0.5302, 0.9215], ["N", 0.5762, 0.5326, 0.1857], ["O", 0.1808, 0.3172, 0.9023], ["Be", 0.5048, 0.2088, 0.6008], ["Sc", 0.7646, 0.5322, 0.5368], ["N", 0.6433, 0.8556, 0.0929], ["N", 0.7969, 0.0517, 0.1505], ["Sc", 0.221, 0.8349, 0.1258], ["Sc", 0.3259, 0.0066, 0.9218], ["Sc", 0.7181, 0.7324, 0.9536], ["Sc", 0.687, 0.223, 0.1484], ["Be", 0.6709, 0.9947, 0.1253], ["Be", 0.187, 0.7361, 0.8973], ["Sc", 0.425, 0.1211, 0.2067], ["O", 0.0695, 0.805, 0.88], ["O", 0.452, 0.9945, 0.3695], ["Sc", 0.8787, 0.5074, 0.8181], ["N", 0.0058, 0.128, 0.0196], ["O", 0.9428, 0.5149, 0.2403], ["Be", 0.4299, 0.8498, 0.3555], ["O", 0.2349, 0.9766, 0.5091], ["O", 0.0068, 0.1292, 0.2575], ["Sc", 0.5165, 0.4301, 0.6544], ["Be", 0.2778, 0.6109, 0.1235], ["O", 0.8198, 0.2593, 0.5951], ["N", 0.7003, 0.4662, 0.6953], ["O", 0.278, 0.157, 0.3526], ["O", 0.7968, 0.2393, 0.3074], ["Be", 0.6732, 0.7303, 0.3911], ["Be", 0.0998, 0.0374, 0.761], ["O", 0.9299, 0.5911, 0.5017], ["Be", 0.6366, 0.5378, 0.8041], ["Sc", 0.0592, 0.5496, 0.3781], ["N", 0.7177, 0.0977, 0.7942], ["O", 0.5266, 0.3118, 0.5029], ["O", 0.997, 0.4465, 0.6911], ["Sc", 0.1951, 0.5006, 0.9208], ["Sc", 0.9439, 0.8475, 0.7593], ["O", 0.7056, 0.4484, 0.3909], ["Sc", 0.2575, 0.3939, 0.1936], ["O", 0.3836, 0.7572, 0.6863], ["Sc", 0.827, 0.8354, 0.1629], ["Be", 0.0283, 0.8494, 0.2716], ["N", 0.3481, 0.7274, 0.2055], ["Sc", 0.0028, 0.3055, 0.5724], ["Sc", 0.9441, 0.3307, 0.2525], ["O", 0.0321, 0.7994, 0.5896], ["O", 0.0112, 0.5022, 0.9561], ["Sc", 0.0111, 0.6218, 0.1066], ["O", 0.8297, 0.6607, 0.0821], ["Be", 0.7468, 0.7434, 0.669], ["Be", 0.3459, 0.0661, 0.4466], ["O", 0.6253, 0.3154, 0.9808], ["Be", 0.555, 0.9427, 0.0084], ["N", 0.3495, 0.4236, 0.3487], ["Be", 0.7502, 0.3876, 0.9823], ["O", 0.4591, 0.5699, 0.5347], ["O", 0.5316, 0.6747, 0.9916], ["N", 0.5589, 0.0776, 0.0799], ["O", 0.0893, 0.3242, 0.1423], ["Sc", 0.5295, 0.4181, 0.3254], ["O", 0.7707, 0.7068, 0.3009], ["O", 0.1597, 0.2298, 0.569], ["Sc", 0.3481, 0.9589, 0.6452], ["O", 0.5527, 0.2597, 0.7209], ["O", 0.3305, 0.393, 0.6532], ["O", 0.8972, 0.8963, 0.3283], ["N", 0.9654, 0.0354, 0.755], ["Sc", 0.0111, 0.3069, 0.9746], ["O", 0.8481, 0.3328, 0.8821], ["O", 0.8723, 0.6695, 0.7326], ["N", 0.3778, 0.1873, 0.891], ["Be", 0.9857, 0.8398, 0.9848], ["O", 0.9559, 0.0929, 0.4903], ["O", 0.024, 0.3678, 0.4099], ["Be", 0.2991, 0.2676, 0.9753], ["O", 0.2773, 0.0064, 0.1034], ["Sc", 0.1169, 0.0816, 0.4165], ["O", 0.0407, 0.7311, 0.3547], ["N", 0.3319, 0.4822, 0.0488], ["Sc", 0.8897, 0.7688, 0.462], ["Sc", 0.6966, 0.2559, 0.4518], ["Sc", 0.2848, 0.215, 0.7352], ["Sc", 0.6353, 0.9381, 0.7442], ["N", 0.4997, 0.9433, 0.8727], ["O", 0.3056, 0.2349, 0.115], ["N", 0.8505, 0.8703, 0.9319], ["N", 0.0187, 0.817, 0.1254]]}, "structure_after_r2scan": {"lattice_angstrom": [[11.283, -0.007, -0.191], [-0.007, 11.256, 0.031], [-0.191, 0.031, 11.072]], "sites_fractional": [["Sc", 0.8403, 0.064, 0.3453], ["O", 0.5547, 0.2501, 0.2627], ["Sc", 0.5338, 0.7178, 0.1702], ["O", 0.4926, 0.5353, 0.8014], ["Sc", 0.1711, 0.8058, 0.4666], ["Be", 0.5644, 0.9972, 0.4639], ["O", 0.184, 0.5648, 0.2384], ["Sc", 0.8647, 0.0522, 0.913], ["Sc", 0.8306, 0.0637, 0.6221], ["Sc", 0.3133, 0.2952, 0.4814], ["Sc", 0.4486, 0.7607, 0.855], ["O", 0.8033, 0.3725, 0.116], ["O", 0.3014, 0.8204, 0.9347], ["O", 0.5353, 0.9252, 0.5862], ["Sc", 0.3235, 0.6043, 0.3759], ["Sc", 0.512, 0.4951, 0.0084], ["Sc", 0.514, 0.7425, 0.55], ["N", 0.1895, 0.606, 0.5186], ["Be", 0.9371, 0.0949, 0.1386], ["Sc", 0.0488, 0.6165, 0.6458], ["N", 0.6916, 0.0672, 0.4579], ["Sc", 0.1532, 0.1396, 0.1513], ["O", 0.351, 0.7787, 0.4474], ["N", 0.3894, 0.1327, 0.5758], ["N", 0.2347, 0.0338, 0.765], ["Sc", 0.7311, 0.2822, 0.7488], ["O", 0.1956, 0.6236, 0.7883], ["Sc", 0.5494, 0.1622, 0.8957], ["O", 0.7933, 0.8814, 0.6478], ["N", 0.7057, 0.699, 0.5294], ["Sc", 0.3162, 0.5823, 0.6562], ["O", 0.1788, 0.6657, 0.031], ["O", 0.1457, 0.9204, 0.3059], ["Sc", 0.7617, 0.5421, 0.2145], ["O", 0.6429, 0.7457, 0.7712], ["O", 0.5494, 0.7762, 0.3571], ["O", 0.7134, 0.5289, 0.9238], ["N", 0.5776, 0.5343, 0.1848], ["O", 0.1831, 0.3216, 0.9036], ["Be", 0.5032, 0.209, 0.6004], ["Sc", 0.7692, 0.5277, 0.5393], ["N", 0.6454, 0.8581, 0.0883], ["N", 0.8015, 0.054, 0.1427], ["Sc", 0.2158, 0.8422, 0.1369], ["Sc", 0.3265, 0.0063, 0.9249], ["Sc", 0.7183, 0.7309, 0.9523], ["Sc", 0.6877, 0.2249, 0.1462], ["Be", 0.6747, 0.9966, 0.1217], ["Be", 0.188, 0.7417, 0.9031], ["Sc", 0.4295, 0.1192, 0.2053], ["O", 0.0712, 0.81, 0.8824], ["O", 0.4459, 0.9921, 0.3631], ["Sc", 0.8755, 0.5062, 0.8191], ["N", 0.0111, 0.1293, 0.022], ["O", 0.9442, 0.5147, 0.2404], ["Be", 0.4183, 0.8346, 0.3397], ["O", 0.2365, 0.9735, 0.51], ["O", 0.0085, 0.1292, 0.2622], ["Sc", 0.5167, 0.4293, 0.65], ["Be", 0.2802, 0.6197, 0.1271], ["O", 0.8117, 0.2578, 0.593], ["N", 0.6986, 0.4659, 0.6975], ["O", 0.2694, 0.1544, 0.3498], ["O", 0.7993, 0.2381, 0.3065], ["Be", 0.6716, 0.7275, 0.391], ["Be", 0.1003, 0.0351, 0.7621], ["O", 0.9312, 0.5901, 0.5004], ["Be", 0.6339, 0.5399, 0.8033], ["Sc", 0.0601, 0.5481, 0.3817], ["N", 0.7192, 0.096, 0.7919], ["O", 0.5262, 0.31, 0.5019], ["O", 0.988, 0.4428, 0.6909], ["Sc", 0.1927, 0.5058, 0.9253], ["Sc", 0.9442, 0.8481, 0.7574], ["O", 0.7063, 0.4463, 0.3904], ["Sc", 0.2574, 0.3988, 0.1912], ["O", 0.3845, 0.7582, 0.6837], ["Sc", 0.8283, 0.8355, 0.1613], ["Be", 0.0287, 0.8482, 0.2734], ["N", 0.3537, 0.7365, 0.2112], ["Sc", 0.9972, 0.2966, 0.5719], ["Sc", 0.944, 0.3311, 0.2528], ["O", 0.0315, 0.7968, 0.5917], ["O", 0.012, 0.5037, 0.9587], ["Sc", 0.013, 0.624, 0.1099], ["O", 0.8306, 0.6615, 0.0832], ["Be", 0.7484, 0.7404, 0.669], ["Be", 0.3432, 0.0609, 0.4414], ["O", 0.6246, 0.3143, 0.9794], ["Be", 0.5551, 0.9453, 0.0052], ["N", 0.3503, 0.4218, 0.3492], ["Be", 0.7474, 0.3893, 0.9822], ["O", 0.4555, 0.5703, 0.5324], ["O", 0.5337, 0.6753, 0.9902], ["N", 0.5586, 0.0768, 0.0797], ["O", 0.0899, 0.3256, 0.1458], ["Sc", 0.5294, 0.4197, 0.324], ["O", 0.7671, 0.7095, 0.2996], ["O", 0.1584, 0.2255, 0.567], ["Sc", 0.3541, 0.9602, 0.6485], ["O", 0.5508, 0.2594, 0.7228], ["O", 0.3319, 0.3894, 0.6499], ["O", 0.9022, 0.8976, 0.3297], ["N", 0.9652, 0.0359, 0.7553], ["Sc", 0.0156, 0.3064, 0.9731], ["O", 0.8461, 0.3327, 0.8867], ["O", 0.8721, 0.6684, 0.7324], ["N", 0.3763, 0.1873, 0.8921], ["Be", 0.9853, 0.8394, 0.9843], ["O", 0.9545, 0.1038, 0.4947], ["O", 0.0223, 0.368, 0.4137], ["Be", 0.2974, 0.2649, 0.9752], ["O", 0.2782, 0.01, 0.1069], ["Sc", 0.1157, 0.0834, 0.426], ["O", 0.0401, 0.7291, 0.3547], ["N", 0.3335, 0.494, 0.0531], ["Sc", 0.8893, 0.765, 0.4599], ["Sc", 0.6895, 0.2495, 0.4419], ["Sc", 0.2844, 0.216, 0.7316], ["Sc", 0.6392, 0.9346, 0.7441], ["N", 0.4982, 0.9469, 0.8656], ["O", 0.3077, 0.239, 0.1162], ["N", 0.8497, 0.8685, 0.9295], ["N", 0.0171, 0.8178, 0.1262]]}, "run_times": ["r²SCAN and HSE06 on the channel's crystal in our DFT code (4 atoms): 11 s on 16 vCPUs (Intel Xeon).", "melt, quench and vibrations of the glass with PET-MAD, 6 runs (124 atoms): 1,016 to 3,190 s each on 4 vCPUs (AMD EPYC, Intel Xeon).", "r²SCAN relaxation of the glass in our DFT code, 6 runs (124 atoms): 239 to 608 s each on 16 vCPUs (Intel Xeon).", "levels of the glass in our DFT code, once with HSE06 and twice with dielectric-dependent PBE0, 6 runs (124 atoms): 340 to 691 s each on 16 vCPUs (Intel Xeon).", "melt and quench of the insulator on the channel with PET-MAD, 10 runs (304 atoms): 1,452 to 1,900 s each on 16 vCPUs (AMD EPYC).", "r²SCAN relaxation of the stack in our DFT code, 10 runs (394 atoms): 352 to 1,134 s each on 16 vCPUs (Intel Xeon)."]}